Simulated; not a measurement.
{"formula": "La2O2(O2)", "space_group": "C2/m", "property": "point defect", "of": {"defect": "N on O's site", "site": ["O", "4i", 0.4271, 0, 0.5728]}, "method": {"name": "r²SCAN supercell at one k-point, searched from several starting structures in PBEsol, relaxed in VASP, given its energies by single points in our DFT code, corrected for its size, and set against HSE06's band edges", "program": "VASP 6.6.1 for the supercells' structures, with our DFT code for their energies, our DFT code for the band edges and the permittivity, and pydefect 0.10.1 for the correction", "known_error": "Twenty-four acceptors' levels were 0.26 eV from measured ones on average, and mostly too deep; formation energies were 0.5 eV off for Schottky and Frenkel pairs, nearly all in halides, and a like calculation of neutral oxygen vacancies was 0.8 eV off. All those tests but the oxygen vacancies' had VASP's energies for the supercells, and not our DFT code's. The cells weren't relaxed again in our DFT code, which would usually change the energies only slightly. A capture's relaxation and emission peak are more sensitive to that."}, "notes": ["Charges from +1 to −1 were calculated, in a supercell of 54 atoms whose images lie 9.8 Å apart. There, at one mean-value k-point, away from Γ, VASP relaxed eleven defect structures with PBEsol, and then, with r²SCAN, the best at each charge that the defect held. A relaxation stops, often at its first step in the second functional, once it is predicted to gain under 4 meV more in the first or 8 meV in the second, and that gain is counted. One that runs out of steps may have up to 50 meV left. The size correction (after Kumagai and Oba) uses a static permittivity of 14.8 to 16.6 by axis. Of two sites it is on the one that is lowest at a charge of −1, by 1.80 eV in PBEsol. Its other charges were started only there, and on another site its levels may differ.", "The remaining notes are on the crystal's structure and ground state.", "The gap in r²SCAN is typically 20 to 30% too narrow, by our tests."], "caution": "Some of these results are doubtful; see the notes after them.", "values": {"host_band_gap_eV": 5.28, "stable_charges": [1, 0, -1], "transition_levels": [{"charges": "+1/0", "above_valence_band_eV": 2.01, "below_conduction_band_eV": 3.27}, {"charges": "0/-1", "above_valence_band_eV": 2.79, "below_conduction_band_eV": 2.49}], "formation_energy_with_fermi_level_at_valence_band_top_eV": {"+1": null, "0": 3.51, "-1": 6.3}, "formation_energy_with_fermi_level_in_mid_gap_eV": 3.51, "growth_for_these_energies": {"chemical_potentials_from_elements_at_0_K_eV": {"N": -1.03, "O": -0.43}, "in_equilibrium_with": ["N₂ gas at 1000 K and 1 bar", "solid La₂O₃ from the Materials Project"]}, "unpaired_electrons": {"+1": null, "0": 1, "-1": 0}, "capture_of_a_carrier": {"charge_before": -1, "captures": "hole", "zero_phonon_line_eV": 2.79, "relaxation_energy_eV": 1.09, "mean_phonon_energy_meV": 69, "huang_rhys_factor": 15.8, "classical_barrier_to_nonradiative_capture_eV": 0.66, "emission_peak_if_radiative_eV": 1.7, "emission_width_at_300_K_eV": 0.69}}, "structure": {"cell": {"a": 6.811, "b": 4.126, "c": 6.684, "beta": 97.84}, "sites": [["La", "4i", 0.2009, 0, 0.2312], ["O", "4i", 0.1533, 0, 0.8614], ["O", "4i", 0.4271, 0, 0.5728]], "relaxed_in": "r²SCAN", "starting_structure": "a calculated one from the Open Quantum Materials Database"}, "ground_state": {"method": "r²SCAN", "program": "our DFT code", "energy_above_hull_meV_per_atom": 0, "magnetic_order": "none"}, "notes_on_the_results": {"notes": ["Aligned by the mean electrostatic potential, HSE06's valence-band top lies 0.82 eV below r²SCAN's, and its conduction-band bottom 0.51 eV above r²SCAN's, whose gap is 3.95 eV with the supercell's settings. Unless it is said below, a deep level stays put while those edges move, so its depth changes by that edge's shift.", "The formation energies and levels are from single points in our DFT code with r²SCAN, at the same k-point, on the structures that VASP relaxed: the perfect cell's and the defect's at charges of +1, 0 and −1. The elements' energies are our DFT code's too, as the chemical potentials are. The structures, the spins, the orbitals that decide which states count and the relaxation that follows a capture are VASP's. So are r²SCAN's own gap and band edges above, and the energy by which the perfect crystal traps a carrier, which therefore compares only roughly with the energies here.", "At a charge of −1, it has 1 O at 1.52 Å, where O had 1 O at 1.48 Å. At a charge of 0, with one unpaired electron and 87% of the atoms' spin on one N and one O, it has 1 O at 1.37 Å, where O had 1 O at 1.48 Å. At a charge of +1, with two unpaired electrons and 89% of the atoms' spin on one N and one O, it has 1 O at 1.27 Å, where O had 1 O at 1.48 Å.", "By these energies the crystal can't form from O₂ at 1000 K and 1 bar (−1.10 eV for O), so the growth that needs the least of that gas is taken, whether or not it is the best.", "At a charge of −1 the defect can capture a hole from the valence-band top, which frees 2.79 eV. The atoms then move, by 2.4 amu^½ Å in mass-weighted distance, and give 1.09 eV to phonons, so the emission peaks at 1.70 eV. Of that relaxation, 0.37 eV is the correction for the cell's size, mostly for the ions' polarisation beyond it. The motion and its forces are only those within the cell. By the forces that set off that motion, the phonons' mean energy is 69 meV, and so the Huang–Rhys factor is 16. That makes the band 0.65 eV wide at half its height in the cold, and 0.69 eV at 300 K. The two states' parabolas cross 0.66 eV up, which is the classical barrier to capture without light. Any error in HSE06's gap passes into these energies. Stiff modes rule the phonons' mean energy, so the Huang–Rhys factor is a lower bound. The hole is taken from its band's edge, though by this method it first traps itself in this crystal, by 0.96 eV, which would lower the zero-phonon line by as much. In our tests in GaN, this method's emission peaks were 0.15 to 0.9 eV too low.", "Much of the conduction-band bottom lies on La, whose 4f levels r²SCAN misplaces, so the defect's levels are less sure than usual.", "By this method, the last electron at a charge of −1 is bound hardly more deeply, if at all, than one that traps itself in the perfect crystal, which gains 2.68 eV with its self-interaction avoided. So it may belong or pass to the host, and that charge may not be stable. Each charge's spin was chosen at a k-point that splits degenerate levels, and in PBEsol unless another came close there, so a higher one may be the true one. Only the nearest neighbours are listed, so longer bonds may be left out. HSE06 often makes so wide a gap too narrow, by a few tenths of an eV or, in the widest, by over 2 eV, so levels may lie further from one edge or both than is given, and one just inside the true gap may be missed. The edges' error also passes into the formation energies of charged states, and of those with a shallow or localised carrier.", "With two or more holes, this defect may have a lower structure than the search found, since the atoms around it can then bond or move in more ways than were tried. So the values that this is likeliest to change aren't given, and the others are for the structures that were found."]}, "run_times": {"this_property": ["Our DFT code, r²SCAN single point, 5 runs: from 2 s (6 atoms, 108 k-points) to 39 s (54 atoms, 1 k-point, spin-polarised, charged cell) on 4 vCPUs, summing to 2.0 min.", "Our DFT code, HSE06 single point with band energies (6 atoms, 64 k-points, bands at 7 k-points): 46 s on 16 vCPUs (AMD EPYC).", "Our DFT code, r²SCAN single point with band energies (6 atoms, 243 k-points, bands at 4 k-points): 5 s on 4 vCPUs (AMD EPYC 9R45).", "Our DFT code, r²SCAN DFPT Γ-point phonons, permittivity and Born charges with their ground state (6 atoms, 108 k-points, further k-points of its own for the field's response): 23 s on 4 vCPUs (Intel Xeon 6975P-C).", "pydefect, finite-size charge corrections, 11 runs: 2 to 3 s each on 4 vCPUs (AMD EPYC), summing to 31 s.", "Its runs, timed or not, include those on the perfect crystal, and any on an element, but not those behind its hull of competing phases."]}}